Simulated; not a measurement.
{"formula": "KPuGeSe4", "space_group": "P2_1", "property": "electric field gradients and quadrupole couplings", "method": {"name": "r²SCAN+rVV10", "program": "dft", "known_error": "In our tests on 74 crystals, none a known magnet or with a U, 83 quadrupole couplings lay typically 10% from the measured ones, but small ones can be far off, and in four salts with nearly degenerate d orbitals Fe's Mössbauer splittings were mostly 1.6 to 3 times too large."}, "notes": ["The gradients are for atoms at rest. Vzz is the tensor's principal value of largest size. A coupling is the size of eQVzz/h, for the isotope's tabulated quadrupole moment Q (Stone, IAEA, INDC(NDS)-0833, 2021). A site's number counts its element's sites in the structure's order.", "Spin–orbit coupling is left out, which can move the gradients at and beside Pu. In our tests it moved some heavy elements' by next to nothing, and Bi's in Bi₂Se₃ by over half.", "The gradients are those of the magnetic state, whose order, uneven filling of the orbitals or slight distortion can give a site a gradient or an asymmetry that the structure's symmetry forbids. Where it makes a site's atoms differ, the largest is given. An NQR line leaves out the hyperfine field of that order, which would split it.", "The remaining notes are on the crystal's structure and ground state.", "A partly filled 5f shell has several states in r²SCAN, and a calculation can end in one that is up to 0.1 eV per atom above the lowest, with another gap and another ranking of the magnetic orders.", "r²SCAN puts the filled 5f levels of plutonium too high and the empty ones too low, so the real gap may be much wider than r²SCAN's.", "With spin–orbit coupling a gap in r²SCAN+rVV10 is usually too narrow, so it needn't be nearer the real one than the gap without.", "r²SCAN+rVV10 can choose the wrong magnetic order, or give one to a crystal that really has none."], "caution": "The crystal's structure or ground state is in some doubt; see the notes after the results.", "structure": {"cell": {"a": 6.814, "b": 7.015, "c": 8.83, "beta": 107.87}, "sites": [["K", "2a", 0.2517, 0, 0.4395], ["Pu", "2a", 0.2641, 0.0114, 0.9415], ["Ge", "2a", 0.2828, 0.472, 0.1808], ["Se", "2a", 0.0698, 0.4107, 0.9198], ["Se", "2a", 0.0849, 0.4686, 0.3539], ["Se", "2a", 0.4662, 0.7295, 0.7698], ["Se", "2a", 0.4875, 0.7481, 0.2135]], "relaxed_in": "r²SCAN+rVV10", "starting_structure": "a guess, made by putting other elements into another crystal's structure, and relaxing or resizing it with learned potentials"}, "values": {"sites": {"K": {"Vzz_1e21_V_per_m2": 0.85, "asymmetry": 0.22, "Vzz_axis": "at 50° to its shortest bond (to Se)", "isotope": "39K", "quadrupole_coupling_size_MHz": 1.24, "highest_NQR_line_MHz": 0.624}, "Pu": {"Vzz_1e21_V_per_m2": null}, "Ge": {"Vzz_1e21_V_per_m2": -1.76, "asymmetry": 0.77, "isotope": "73Ge", "quadrupole_coupling_size_MHz": 8.32, "highest_NQR_line_MHz": 1.32}, "Se1": {"Vzz_1e21_V_per_m2": 29.0, "asymmetry": 0.14}, "Se2": {"Vzz_1e21_V_per_m2": 34.7, "asymmetry": 0.05}, "Se3": {"Vzz_1e21_V_per_m2": 29.6, "asymmetry": 0.07}, "Se4": {"Vzz_1e21_V_per_m2": 31.1, "asymmetry": 0.02}}}, "ground_state": {"method": "r²SCAN+rVV10", "program": "dft", "energy_above_hull_meV_per_atom": 0, "magnetic_order": "ferromagnetic", "kind_of_order_is_decided_in_this_method": false}, "notes_on_the_results": {"notes": ["In 10²¹ V/m², Vzz comes out as +15.4 (asymmetry 0.70) at Pu. That isn't given as a value, since the f shell may be partly filled, and this calculation can't be relied on for which of its orbitals are filled.", "The remaining notes are on the crystal's structure and ground state.", "The ground state's moments on plutonium are the spins alone, without the orbital moments that spin–orbit coupling brings. The real moments on plutonium, and their order, may be quite different, or they may vanish.", "The magnetic order is undecided, since the lowest states are too close to rank with confidence."]}, "run_times": {"this_property": ["r²SCAN+rVV10 single point with electric field gradients (14 atoms, 120 k-points, spin-polarised): 6.2 min on 16 vCPUs (Intel Xeon)."]}}